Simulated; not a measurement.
{"series": "Capture at the levels of V_Ti in anatase TiO₂", "what_changes": "the charge", "about": "These values are gathered from the members' own records, and the series may have further members that aren't given here. A pair of members is compared in the methods that have both. The methods disagree on it if two put it in opposite orders, each by more than any stated margin, and it's otherwise too close to tell if one is within that margin. Signs are counted likewise. A percentage is null where the mean size is within the margin. Agreement between methods doesn't show that they're right.", "quantities": [{"quantity": "the level above the valence band, in eV", "methods_and_checks": ["DFT, in supercells of 120 to 224 sites, with the screened hybrid HSE06, r²SCAN with 1/ε∞ of exact exchange (DD-r²SCAN), the middle-range hybrid HISS and plain r²SCAN. Each has its own band edges and its own curves, along the line between the two charges' minima. A small v is a vacancy. HSE06's levels passed their lab check, missing 55 measured ones, mostly in Si, Ge and GaN, by 0.13 eV on average (10% of the gap), while HISS's and r²SCAN's failed it. HSE06's differences within a host missed by 0.14 eV, nearly their own mean size, its only three in oxides were about 0.4 eV too shallow, and no gate oxide or silicon nitride was checked."], "members": [{"member": "(+2/+1)", "note": "Its own record has further notes. It's outside the gap in r²SCAN. The search for starts, in HSE06 or r²SCAN, met a state well under its own lowest V_Ti(+2), at this charge or another, in which the host had rearranged further or another defect had formed. That state wasn't taken as a start.", "HSE06": 0.69, "DD-r²SCAN": 0.89, "HISS": 1.25, "r²SCAN": 0.0}, {"member": "(+1/0)", "note": "Its own record has further notes.", "HSE06": 2.07, "DD-r²SCAN": 2.19, "HISS": 2.08, "r²SCAN": 1.84}, {"member": "(0/-1)", "HSE06": 2.95, "DD-r²SCAN": 3.02, "HISS": 3.15, "r²SCAN": 2.43}], "agreement": {"margin": 0.03, "all methods": {"on_each_member's_sign": {"disagree": 0}, "on_each_pair's_order": {"agree": 3, "disagree": 0}}, "DD-r²SCAN against HSE06": {"on_each_member's_sign": {"agree": 3, "disagree": 0}, "on_each_pair's_order": {"agree": 3, "disagree": 0}, "mean_difference": 0.13, "mean_absolute_difference_as_percent_of_the_mean_size": 6.8, "mean_absolute_difference_in_changes_between_members_as_percent_of_their_mean_size": 5.8}, "HISS against HSE06": {"on_each_member's_sign": {"agree": 3, "disagree": 0}, "on_each_pair's_order": {"agree": 3, "disagree": 0}, "mean_difference": 0.257, "mean_absolute_difference_as_percent_of_the_mean_size": 13.5, "mean_absolute_difference_in_changes_between_members_as_percent_of_their_mean_size": 24.3}, "r²SCAN against HSE06": {"on_each_member's_sign": {"disagree": 0}, "on_each_pair's_order": {"agree": 3, "disagree": 0}, "mean_difference": -0.48, "mean_absolute_difference_as_percent_of_the_mean_size": 25.2, "mean_absolute_difference_in_changes_between_members_as_percent_of_their_mean_size": 20.4}}}, {"quantity": "the mean of the two charges' relaxation energies, in eV", "methods_and_checks": ["DFT, in supercells of 120 to 224 sites, with the screened hybrid HSE06, r²SCAN with 1/ε∞ of exact exchange (DD-r²SCAN), the middle-range hybrid HISS and plain r²SCAN. Each has its own band edges and its own curves, along the line between the two charges' minima. A small v is a vacancy. These missed their lab check: 20 in HSE06, mostly in GaN, were too large by 0.17 eV on average (53% of their mean), as an offset and not a factor, though changes within a host were good to 28%."], "members": [{"member": "(+2/+1)", "note": "Its own record has further notes. HSE06's, DD-r²SCAN's and r²SCAN's rest on an extended curve.", "HSE06": 1.31, "DD-r²SCAN": 1.34, "HISS": 1.57, "r²SCAN": 0.91}, {"member": "(+1/0)", "note": "Its own record has further notes.", "HSE06": 1.04, "DD-r²SCAN": 1.02, "HISS": 1.15, "r²SCAN": 0.78}, {"member": "(0/-1)", "note": "r²SCAN's rests on an extended curve.", "HSE06": 0.98, "DD-r²SCAN": 0.97, "HISS": 1.14, "r²SCAN": 0.6}], "agreement": {"margin": 0.03, "all methods": {"on_each_member's_sign": {"agree": 3, "disagree": 0}, "on_each_pair's_order": {"disagree": 0}}, "DD-r²SCAN against HSE06": {"on_each_member's_sign": {"agree": 3, "disagree": 0}, "on_each_pair's_order": {"agree": 3, "disagree": 0}, "mean_difference": 0.0, "mean_absolute_difference_as_percent_of_the_mean_size": 1.8, "mean_absolute_difference_in_changes_between_members_as_percent_of_their_mean_size": 15.2}, "HISS against HSE06": {"on_each_member's_sign": {"agree": 3, "disagree": 0}, "on_each_pair's_order": {"disagree": 0}, "mean_difference": 0.177, "mean_absolute_difference_as_percent_of_the_mean_size": 15.9, "mean_absolute_difference_in_changes_between_members_as_percent_of_their_mean_size": 45.5}, "r²SCAN against HSE06": {"on_each_member's_sign": {"agree": 3, "disagree": 0}, "on_each_pair's_order": {"agree": 3, "disagree": 0}, "mean_difference": -0.347, "mean_absolute_difference_as_percent_of_the_mean_size": 31.2, "mean_absolute_difference_in_changes_between_members_as_percent_of_their_mean_size": 42.4}}}, {"quantity": "the classical barrier to capturing an electron, in eV, where the level is in the gap and the curves give one under 2.5", "methods_and_checks": ["DFT, in supercells of 120 to 224 sites, with the screened hybrid HSE06, r²SCAN with 1/ε∞ of exact exchange (DD-r²SCAN), the middle-range hybrid HISS and plain r²SCAN. Each has its own band edges and its own curves, along the line between the two charges' minima. A small v is a vacancy. These missed their lab check: half of 16 in HSE06 were 0.12 to 2.3 eV where the measured activation energy is under 0.09, so a high one doesn't show that the real capture is slow."], "members": [{"member": "(+2/+1)", "note": "Its own record has further notes."}, {"member": "(+1/0)", "note": "Its own record has further notes. HSE06's, DD-r²SCAN's, HISS's and r²SCAN's rest on an extended curve.", "HSE06": 0.05, "r²SCAN": 0.01}, {"member": "(0/-1)", "note": "HISS's and r²SCAN's rest on an extended curve.", "HSE06": 0.02, "DD-r²SCAN": 0.0, "HISS": 0.0}]}, {"quantity": "the classical barrier to capturing a hole, in eV, where the level is in the gap and the curves give one under 2.5", "methods_and_checks": ["DFT, in supercells of 120 to 224 sites, with the screened hybrid HSE06, r²SCAN with 1/ε∞ of exact exchange (DD-r²SCAN), the middle-range hybrid HISS and plain r²SCAN. Each has its own band edges and its own curves, along the line between the two charges' minima. A small v is a vacancy. These missed their lab check: half of 16 in HSE06 were 0.12 to 2.3 eV where the measured activation energy is under 0.09, so a high one doesn't show that the real capture is slow."], "members": [{"member": "(+2/+1)", "note": "Its own record has further notes. HSE06's and DD-r²SCAN's rest on an extended curve.", "HSE06": 0.07, "DD-r²SCAN": 0.03, "HISS": 0.01}, {"member": "(+1/0)", "note": "Its own record has further notes."}, {"member": "(0/-1)", "note": "HSE06's, DD-r²SCAN's, HISS's and r²SCAN's rest on an extended curve."}]}]}